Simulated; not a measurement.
{"formula": "La2Mn2Ge2N", "space_group": "C2/m", "property": "Bader charges", "method": {"name": "r²SCAN, with Bader's analysis of the density", "program": "our DFT code", "known_error": "In our tests on over 100 crystals, our DFT code's and VASP's mean charges of an element differed by 0.01 e in the median, and by about 0.3 e at most, in perchlorates, where our DFT code's match a calculation with all the electrons."}, "notes": ["A Bader charge is not an oxidation state: in a salt it's usually smaller, and in an alloy it also counts how the atoms share the space.", "Our own script averages the atoms' charges, and gives any maximum of the density on a bond between two like atoms of a non-metal or metalloid to those atoms.", "Electrons between the atoms, as in an electride, count as an atom's unless the density has a maximum there.", "The remaining notes are on the crystal's structure and ground state.", "r²SCAN can give a metal moments that are too large, or that the real one lacks, and can choose the wrong order."], "structure": {"cell": {"a": 11.377, "b": 4.113, "c": 7.316, "beta": 126.77}, "sites": [["La", "4i", 0.4433, 0, 0.7169], ["Mn", "4i", 0.1946, 0, 0.0777], ["Ge", "4i", 0.1563, 0, 0.693], ["N", "2a", 0, 0, 0]], "relaxed_in": "r²SCAN", "starting_structure": "a calculated one from the Alexandria database"}, "values": {"mean_charges_e": {"La": 1.56, "Mn": 0.61, "Ge": -1.32, "N": -1.7}, "mean_basin_volumes_Å3": {"La": 21.9, "Mn": 13.7, "Ge": 25.9, "N": 14.2}}, "ground_state": {"method": "r²SCAN", "program": "our DFT code", "energy_above_hull_meV_per_atom": 0, "magnetic_order": "antiferromagnetic"}, "run_times": {"this_property": ["Our DFT code, r²SCAN single point with Bader charges (14 atoms, 384 k-points, spin-polarised): 54 s on 16 vCPUs (AMD EPYC)."]}}